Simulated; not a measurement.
{"formula": "RbLiBiF6", "space_group": "P-31c", "property": "relaxed structure and formation energy", "method": {"name": "r²SCAN", "program": "dft", "known_error": "On oxides and halides in our tests, it missed measured formation enthalpies by 0.07 eV per atom and volumes by 1% on average. Its competing phases and elements may have used any of our builds. Put on one zero, their energies agreed within 0.13 meV per atom in nine of ten, but about one magnetic run in fifty ended in another state."}, "notes": ["A learned potential took the relaxation's first steps, and DFT finished it. No distortion of lower symmetry was looked for, except any that an order of spins or orbitals brings, so the crystal may be unstable against one.", "The values with spin–orbit coupling rest on a further run, with no atom moved and the spins started along c. All the others leave it out. In our tests on four compounds of Pb, formation energies lay 0.12 eV per atom below measured enthalpies on average without the coupling, and 0.03 below with it.", "Without spin–orbit coupling, which lowers free atoms of Tl, Pb, Bi and Po, the cohesive energy is too high.", "The formation energy is relative to bcc Rb, bcc Li, rhombohedral Bi and F₂ molecules.", "Our list of phases has no other structure of this formula, so none was compared.", "Its gap is called direct or indirect in the zone of the magnetic cell, which is twice as large as the crystal's primitive cell and folds its bands.", "r²SCAN can choose the wrong magnetic order, or give one to a crystal that really has none."], "caution": "Some of these results are doubtful; see the notes after them.", "structure": {"cell": {"a": 5.545, "c": 12.252}, "sites": [["Rb", "2b", 0, 0, 0], ["Li", "2c", "1/3", "2/3", 0.25], ["Bi", "2d", "2/3", "1/3", 0.25], ["F", "12i", 0.0116, 0.3848, 0.1543]], "relaxed_in": "r²SCAN", "before_relaxation": {"source": "a calculated one from the Alexandria database", "space_group": "P-31c", "cell": {"a": 5.68, "c": 12.193}, "sites": [["Rb", "2b", 0, 0, 0], ["Li", "2c", "1/3", "2/3", 0.25], ["Bi", "2d", "2/3", "1/3", 0.25], ["F", "12i", 0.0091, 0.3865, 0.1522]]}}, "values": {"formation_energy_eV_per_atom": -2.611, "energy_above_hull_meV_per_atom": 87, "cohesive_energy_eV_per_atom": 3.71, "band_gap_eV": 0.56, "gap_is_direct": false, "least_direct_gap_eV": 0.68, "density_g_per_cm3": 4.23, "volume_Å3_per_atom": 18.13, "magnetic_order": "antiferromagnetic", "kind_of_order_is_decided_in_this_method": true, "net_moment_μB_per_formula_unit": 0.0, "formation_energy_with_spin_orbit_eV_per_atom": -2.549, "band_gap_with_spin_orbit_eV": 0.56, "dimensions_of_bonding": 3, "is_polar": false, "nearest_neighbours_Å": {"Li–F": 2.05, "Bi–F": 2.14, "Rb–F": 2.83}, "neighbours": {"Rb": "6 F at 2.83 Å [RbF₆ octahedron, angles 80 to 100°]", "Li": "6 F at 2.05 Å [LiF₆ octahedron, angles 82 to 97°]", "Bi": "6 F at 2.14 Å [BiF₆ octahedron, angles 78 to 98°]", "F": "1 Li at 2.05 Å, 1 Bi at 2.14 Å and 1 Rb at 2.83 Å"}, "shortest_distances_of_other_pairs_Å": {"Li–Bi": 3.2}, "lowest_mixture_of_other_formulas": [{"formula": "Rb2BiF7", "space_group": "C2/c", "share_of_atoms": 0.37, "formation_energy_eV_per_atom": -2.533, "structure_is_by_analogy": true}, {"formula": "RbBi3F10", "space_group": "Fm-3m", "share_of_atoms": 0.259, "formation_energy_eV_per_atom": -2.698, "structure_is_from": "the Materials Project"}, {"formula": "LiF", "space_group": "Fm-3m", "share_of_atoms": 0.222, "formation_energy_eV_per_atom": -3.171, "structure_is_from": "the Materials Project"}, {"formula": "RbBiF6", "space_group": "R-3", "share_of_atoms": 0.148, "formation_energy_eV_per_atom": -2.399, "structure_is_from": "the Materials Project"}], "energy_above_that_mixture_meV_per_atom": 87}, "notes_on_the_results": {"notes": ["The hull is built from a list of measured and predicted phases of these elements, in the same method. Most of those were relaxed by a learned potential and then loosely by DFT, which in a few left the potential's cell as it was. Unlike the crystal, the competing phases and elements weren't searched for opposed orders of spins that no one atom holds, which could lower some of them.", "Through its 6 F, Li shares edges with 3 Bi. Through its 6 F, Bi shares edges with 3 Li. That count leaves out Rb.", "Each spin is spread over several atoms or lies between them. The spin density's absolute value adds up to 1.09 μB per formula unit, and the moments within atomic spheres, without their signs, to 0.85. The state that counts as parallel spins has a net moment of 1.00 μB per formula unit.", "Spin–orbit coupling changes the gap by at most a third, and on average narrows the direct gaps by under a third of the least one, so the bands are taken not to be inverted by it. Its band edges weren't searched for again with spin–orbit coupling, so its gap with that may be too wide.", "Where a spin is spread over several atoms, as here, the gap in r²SCAN was typically about half of HSE06's in our tests.", "By the formula's charges, its Bi has a partly filled s shell, so in the real crystal those ions may split into two valences, and have no moments. In our tests the lowest forms of BaBiO₃, SrBiO₃ and BiO₂ had two Bi sites and no moments.", "Another opposed order of its spins, which wasn't relaxed, may lie as low, and would have somewhat different moments and bands."]}, "run_times": {"relaxation_and_ground_state": ["The learned potential PET-MAD, first guess at the structure, which DFT may not use (18 atoms): 14 s on 4 vCPUs (AMD EPYC).", "r²SCAN single point, 6 runs (18 atoms): from 12 s (48 k-points, light settings) to 23 s (48 k-points, spin-polarised, light settings) on 4 vCPUs (Intel Xeon), summing to 1.7 min.", "r²SCAN single point, 5 runs: from 10 s (18 atoms, 324 k-points) to 13 s (36 atoms, 24 k-points, spin-polarised, light settings) on 16 vCPUs (Intel Xeon), summing to 59 s.", "r²SCAN relaxation, 3 runs (18 atoms): from 8 s (75 k-points, spin-polarised, 4 steps) to 9 s (75 k-points, 4 steps) on 16 vCPUs, summing to 25 s.", "r²SCAN single point, 16 runs (spin-polarised): from 20 s (18 atoms, 32 k-points, light settings) to 4.2 min (36 atoms, 72 k-points) on 4 vCPUs (Intel Xeon), summing to 22 min.", "r²SCAN single point with band energies (36 atoms, 72 k-points, bands at 89 k-points, spin-polarised): 14 min on 16 vCPUs (Intel Xeon).", "r²SCAN single point with band energies, 2 runs (36 atoms, spin-polarised): 1.8 min (24 k-points, bands at 11 k-points) and 4.2 min (72 k-points, bands at 14 k-points) on 4 vCPUs (Intel Xeon).", "r²SCAN+SOC single point with band energies (36 atoms, 24 k-points, bands at 11 k-points): 6.1 min on 16 vCPUs (Intel Xeon).", "Together these used 7.8 vCPU-hours."]}}